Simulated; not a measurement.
{"material": "amorphous In₃₆Zn₃₆Ge₂₈ oxide", "nominal_atomic_percent": {"Ge": 11.38, "In": 14.63, "O": 59.35, "Zn": 14.63}, "how_its_cells_were_made": "The learned potential PET-MAD-S 1.6 cooled 6 melts of about 96 atoms (starting temperature 3500 to 3900 K) at 76 to 86 K/ps, with its pressure corrected to DFT's, to 45% of their starting temperature, and then to 300 K in a few ps. VASP, in r²SCAN+rVV10 without spin, then relaxed each glass's atoms and volume at 0 K. Springs kept the hot anions from pairing. So fast a quench leaves more disorder than a real glass has, and the composition may really crystallise or unmix.", "cell": "Number 5 of 6. One cell's values scatter about the glass's.", "atoms_in_the_cell": {"Ge": 11, "In": 14, "O": 58, "Zn": 15}, "structure": {"method": "A learned potential's quench, last relaxed in r²SCAN+rVV10 by our DFT code.", "cubic_cell_side_angstrom": 10.825, "positions_angstrom": {"Ge": [[7.94, 0.78, 5.31], [3.92, 3.0, 0.79], [0.14, 7.49, 2.41], [6.73, 4.75, 1.55], [8.43, 8.36, 8.53], [1.92, 1.56, 7.77], [8.26, 3.42, 7.06], [3.74, 4.55, 5.52], [5.35, 0.57, 10.4], [5.14, 9.28, 3.31], [4.44, 5.74, 10.65]], "In": [[5.18, 2.47, 7.45], [10.41, 3.48, 9.35], [5.9, 2.92, 3.95], [10.6, 2.74, 5.54], [3.0, 7.83, 6.59], [1.44, 7.5, 9.69], [3.25, 0.52, 5.22], [2.2, 10.46, 1.59], [0.32, 9.54, 6.91], [1.09, 5.25, 4.36], [10.66, 0.02, 10.19], [3.21, 7.39, 2.27], [7.24, 5.44, 9.11], [10.26, 2.36, 1.64]], "O": [[3.69, 4.11, 7.22], [4.58, 2.2, 5.43], [6.75, 0.72, 0.59], [5.29, 3.2, 1.89], [9.57, 8.61, 2.41], [9.45, 0.56, 2.22], [3.22, 8.16, 8.63], [9.75, 9.5, 8.78], [1.55, 9.48, 10.53], [0.14, 7.02, 0.65], [7.89, 6.14, 1.56], [1.06, 5.41, 9.41], [5.43, 6.42, 9.4], [3.02, 6.66, 0.24], [9.08, 4.78, 8.29], [5.13, 7.7, 6.62], [9.45, 1.8, 10.34], [8.34, 7.12, 9.79], [0.19, 3.26, 3.49], [4.19, 4.06, 10.21], [2.39, 3.53, 1.4], [7.74, 9.91, 5.68], [1.48, 8.67, 2.64], [8.77, 4.0, 5.48], [5.26, 5.8, 1.39], [1.04, 0.15, 8.37], [6.74, 9.35, 2.65], [7.58, 6.98, 4.4], [8.84, 7.4, 7.1], [5.38, 4.79, 4.93], [1.58, 1.74, 6.07], [6.69, 4.03, 7.68], [2.71, 3.87, 4.32], [9.69, 2.44, 7.54], [10.45, 9.07, 5.07], [5.99, 1.7, 9.2], [3.58, 0.99, 7.87], [2.85, 6.13, 5.45], [9.66, 0.93, 5.07], [3.88, 1.3, 0.34], [10.32, 4.21, 0.55], [7.05, 1.21, 3.85], [7.44, 4.04, 3.0], [2.53, 0.79, 3.3], [4.72, 7.59, 3.67], [0.58, 4.69, 6.37], [1.53, 2.87, 8.82], [4.02, 9.43, 1.94], [0.86, 7.58, 7.57], [10.25, 6.36, 3.71], [7.22, 4.09, 10.78], [6.88, 9.12, 8.31], [0.93, 1.09, 0.8], [4.69, 9.9, 9.9], [2.32, 9.71, 6.14], [1.64, 6.08, 2.51], [4.96, 10.14, 4.82], [7.25, 1.9, 6.5]], "Zn": [[5.81, 6.69, 5.08], [8.8, 8.17, 5.27], [8.55, 5.32, 4.03], [10.11, 10.23, 3.59], [6.12, 9.28, 6.35], [2.91, 10.07, 9.1], [2.02, 2.58, 3.08], [5.2, 8.27, 8.82], [9.36, 6.02, 0.35], [7.82, 7.77, 2.55], [1.97, 4.62, 7.92], [10.34, 6.1, 7.3], [1.32, 5.09, 0.72], [7.57, 2.17, 10.33], [7.58, 0.21, 2.22]]}}, "density": {"method": "The volume that VASP's r²SCAN+rVV10 gave after the learned potential's quench.", "known_error": "It was 4% from the measured density (root mean square) in 45 oxide glasses and dense films.", "g_per_cm3": 5.65}, "thermal_conductivity": {"method": "Calculated by the harmonic theory of Allen and Feldman, in r²SCAN+rVV10 without spin, by our plane-wave PAW DFT code. That relaxed the cell's atoms again at its volume, to 0.003 eV/Å, and found its force constants by perturbation theory, at 500 eV and Γ. They were interpolated to 4×4×4 wavevectors, with the long-ranged forces of the Born charges. A mode's diffusivity sums its couplings to the others by the heat flux, and we gave that sum's delta function a Gaussian's standard deviation of 0.99 meV, which is four spacings of the lower half of the modes. The modes have Bose–Einstein statistics, and the structure is frozen at every temperature. Anharmonicity, the long free paths of sound waves, any electrons' heat and a film's interfaces are left out.", "known_error": "It usually reads low, and it failed its check on films. For about 55 bulk oxide glasses at room temperature, it gave a median 0.8 of the measured value, and 0.65 to 1.1 for eight in ten. About a quarter of those were measured as diffusivities, which we multiplied by our own heat capacities. For 19 oxide and nitride films the median was 0.8 too, but that range was 0.5 to 1.6, and it predicted the changes between one laboratory's films no better than assuming none. In–Zn and In–Ga–Zn oxides read 0.45 to 0.75, and no oxide of Hf or Zr could be checked. Other temperatures are nearly unchecked, and the cold values can be much lower still, as Si₃N₄'s was at 100 K.", "at_300_k_w_per_m_k": 0.716, "along_x_y_and_z_at_300_k_w_per_m_k": [0.732, 0.756, 0.66], "by_temperature_w_per_m_k": {"100 K": 0.439, "150 K": 0.557, "200 K": 0.631, "250 K": 0.682, "300 K": 0.716, "400 K": 0.758, "500 K": 0.781, "600 K": 0.795}}, "dielectric_response": {"method": "Perturbation theory in r²SCAN+rVV10 by our DFT code, on a shifted 2×2×2 mesh, with the ions' part from the harmonic modes at Γ. One soft mode can dominate that part in a cell.", "known_error": "These weren't themselves checked against measurements. In 356 oxide cells both constants were a median 2% above those of a method in VASP, whose static constant erred by about 25% against measured oxides. That one was 1.6 to 1.8 times too high for five of nine films with much La or Zr, and only 0.4 to 0.6 of the four highest measured constants, those of Nb₂O₅, SrTa₂O₆, LaLuO₃ and a bismuth borate.", "electronic_dielectric_constant": 3.87, "static_dielectric_constant": 11.9, "mean_born_charges_e": {"Ge": 3.3, "In": 3.22, "O": -1.96, "Zn": 2.15}}, "run_times": ["r²SCAN+rVV10 relaxation, perturbation theory with a field and Allen–Feldman sums in our DFT code (98 atoms): 621 s on 16 vCPUs (AMD EPYC)."]}